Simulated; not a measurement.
{"formula": "Ca2CrAsO6", "space_group": "P2_1/m", "property": "orbital make-up of the electronic states", "method": {"name": "r²SCAN+U (U = 1 eV on Cr), with Löwdin's projections of the states", "program": "our DFT code", "known_error": "In our tests on eleven compounds of Cr to Ni, VASP's U, which acts on other orbitals than our DFT code's, gave the d states 1 to 9 points more of the valence edge, in one made the lowest empty state another band's, and moved the d states' centre up by up to 0.4 eV and the anion's p down by up to 0.6 in the five where those were compared, while another choice of orbitals often changes a share by 10 to 60% of itself."}, "notes": ["Our DFT code projects the states on free atoms' orbitals, made orthogonal by Löwdin's method, and our own script averages over energy, so counts and shares are approximate.", "A shell's centre is the mean energy of the middle 80% of its filled states, over all its element's atoms, and its marks are the means around their 10% and 90% points. Its count includes its share of the bonds, so a formally empty shell has one too.", "What a shell has below the lowest energy that is counted, as in the 2s bands of N, O and F, is left out, so its count can be short.", "Energies are from the valence-band top, and states are counted down to −12 eV, or −17 for As 4s. A shell may have gaps between its marks, so its centre is a mean and needn't be a level. Weight in a distant band can pull a mark far out, and the centre too.", "The U lowers the filled states of the shell that it acts on and raises the empty ones, so these figures depend on its size.", "The shares of the highest filled and the lowest empty state are means over any states that are degenerate with them. Those within 0.3 eV can differ, since a flatter band nearby can outweigh that state.", "The rest of the states lies in shells that aren't named, such as most elements' outer s, or in no orbital, as between the atoms. Most metals' empty p shells aren't projected on, so their neighbours' counts and shares take in part of that weight.", "The empty d shell of Ca is projected on for the shares, and not for the counts.", "The d shell of Ca is wide enough to take in part of the neighbours' states, so its weight in the filled states can be too high.", "The remaining notes are on the crystal's structure and ground state.", "In our tests on oxides, the gap in r²SCAN with a U missed measured ones by 0.5 eV on average, and was about as often too wide as too narrow.", "r²SCAN+U can choose the wrong magnetic order, or give one to a crystal that really has none."], "values": {"filled_shells": {"Cr 3d": {"electrons_per_atom": 4.1, "centre_eV": -2.39, "lower_mark_eV": -5.2, "upper_mark_eV": -0.2}, "As 4s": {"electrons_per_atom": 0.6, "centre_eV": -10.47, "lower_mark_eV": -11.2, "upper_mark_eV": -8.1}, "As 4p": {"electrons_per_atom": 1.2, "centre_eV": -6.63, "lower_mark_eV": -8.1, "upper_mark_eV": -4.7}, "O 2p": {"electrons_per_atom": 5.1, "centre_eV": -3.29, "lower_mark_eV": -6.5, "upper_mark_eV": -1.4}}, "shares_within_0.3_eV_of_the_valence_band_top_percent": {"Cr 3d": 53, "O 2p": 41, "Ca 3d": 2, "the rest": 3}, "shares_within_0.3_eV_of_the_conduction_band_bottom_percent": {"Cr 3d": 46, "O 2p": 24, "As 4s": 16, "Ca 3d": 1, "As 4p": 1, "the rest": 13}, "shares_of_the_highest_filled_state_percent": {"Cr 3d": 48, "O 2p": 47, "Ca 3d": 1, "the rest": 3}, "shares_of_the_lowest_empty_state_percent": {"Cr 3d": 44, "O 2p": 25, "As 4s": 17, "Ca 3d": 1, "the rest": 14}}, "structure": {"cell": {"a": 5.267, "b": 7.567, "c": 5.312, "beta": 90.02}, "sites": [["Ca", "2e", 0.0127, 0.25, 0.4541], ["Ca", "2e", 0.5003, 0.25, 0.9637], ["Cr", "2a", 0, 0, 0], ["As", "2d", 0.5, 0, 0.5], ["O", "2e", 0.5788, 0.25, 0.5156], ["O", "2e", 0.9373, 0.25, 0.0132], ["O", "4f", 0.2233, 0.0368, 0.6945], ["O", "4f", 0.3082, 0.0366, 0.2222]], "relaxed_in": "r²SCAN+U (U = 1 eV on Cr)", "starting_structure": "a guess, made by putting other elements into a known structure and scaling its cell"}, "ground_state": {"method": "r²SCAN+U", "program": "our DFT code", "energy_above_hull_meV_per_atom": 108, "magnetic_order": "antiferromagnetic"}, "run_times": {"this_property": ["Our DFT code, r²SCAN+U single point with density of states, 2 runs (20 atoms, 100 k-points, 968-point k-mesh for the density of states, spin-polarised): 2.1 to 2.4 min each on 16 vCPUs (AMD EPYC).", "Of these, the runs added for the analysis of the shells (methods run: r²SCAN+U) used 34 vCPU-minutes.", "Of these, the runs added for the analysis of the band edges (methods run: r²SCAN+U) used 38 vCPU-minutes.", "A calculation may also rest on runs that weren't added for it."]}}